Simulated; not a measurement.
{"film": "amorphous In–Ga–Zn oxide (In:Ga:Zn = 2:1:1)", "defect": "none", "method": "Plane-wave PAW DFT in VASP 6.6.1, with the potentials In_d, Ga_d_GW, Zn, O and H, at 450 eV, in a periodic amorphous cell of about 72 metal atoms, made self-consistent at the one k-point (¼, ¼, ¼). Each run begins with a rough one in PBEsol, which in a charged cell gives a BRMIX warning, as it starts from neutral atoms. Every run is a single point at a structure that r²SCAN relaxed in our DFT code, in a cell that a learned potential had quenched. r²SCAN and LAK are meta-GGAs, and HSE06 is a screened hybrid. A shift is a core electron's binding energy, as XPS sees it, less its element's mean in the perfect cell. An initial-state shift has no hole, and is that of the depth of r²SCAN's 1s level, for the metals too. A shift with the hole comes from the cost in total energy of taking an electron from one atom's O 1s, In 3d, Ga 2p or Zn 2p shell and out of the cell, while the valence electrons relax, without spin, and the atoms and the other core electrons are held. That cost less the 1s level's depth is set against its mean over eight O, or two atoms of that metal, drawn at random from the perfect cell, and the difference is added to the initial-state shift. So a cell's drawn atoms of one element have the same mean shift in every method, and the methods' agreement on the metals is partly by construction. The crystals were relaxed in r²SCAN in VASP, and then run likewise. In, Ga and Zn count as bonded to O within 2.65, 2.35 and 2.5 Å, and to H within 2.45, 2.2 and 2.25, and H to O within 1.3.", "film's_making": "The film is modelled by 8 cubic, periodic and stoichiometric cells of 171 atoms, with no surface and no hydrogen of their own. A learned potential cooled each from a melt, at 10 K/ps from 1,900 to 700 K, at no pressure. r²SCAN relaxed the cells to zero pressure, though a cube keeps a shear stress of about 1 GPa, and aged them: it put a vacancy (neutral, and +2) or a proton at each O, or a hydride beside each metal atom, relaxed, undid that and relaxed again, and kept any form that was over 0.04 eV lower with no O–O or metal–metal bond. A wider search can still find lower ones. A sputtered or ALD film isn't made so, and its structure may differ.", "known_errors": "An initial-state shift can have the wrong sign beside a defect: in our first 450 or so defects, r²SCAN's hole added 0.4 to 1.0 eV at a hydroxyl, and took 0.3 to 1.0 eV from a metal with trapped electrons, 0.2 ± 0.1 from a hydride's metal and 0.1 ± 0.2 from an O beside a vacancy. Beside a charged defect that was alone, with no free carriers, the shifts would be roughly 0.2 eV higher for each positive charge and lower for each negative one, which can be 100% of them, and that isn't added. The few drawn atoms leave the zero of the shifts with a hole unsure by about 0.04 eV, or 8% of a shift of 0.5 eV. In five defects' cells, a cutoff of 600 eV or four k-points moved r²SCAN's shifts by at most 0.01 eV, or 2% of their mean size. Between gases, such shifts were within about 5% of those of PySCF with all electrons, though each metal had only two or three gases. No larger cell was tried, and no second code has repeated a film.", "lab_check": "Against hydroxyls' measured O 1s shifts in eight crystalline hydroxides and oxyhydroxides, r²SCAN's were 14% (0.16 eV) off on average, mostly too small, which passes our bar of 25%. LAK's and HSE06's were 12% off. In amorphous InGaZnO₄, ZnGa₂O₄ and ZnAl₂O₄, seven separations of O 1s from a metal's line, less the same in that metal's own oxide, were 92% (0.23 eV) off in r²SCAN, which misses that bar, though the sources themselves scatter by 0.1 to 0.3 eV. The shifts of metal–metal bonds in GaSe and InSe had the right sign and were 33% too small, but are too few for a test. No shift at a vacancy or a hydride was checked.", "series": "XPS shifts: perfect cells of amorphous In–Ga–Zn oxide (In:Ga:Zn = 2:1:1)", "cell": {"name": "cell 1", "atoms": "In36 Ga18 Zn18 O99", "side_Å": 13.07, "film's_density_g/cm³": 6.1}, "atoms": [{"line": "In 3d of atom 1", "neighbours": "O at 2.05, 2.06, 2.10, 2.26 and 2.27 Å; nearest metal Ga at 3.20 Å", "initial-state_shift_in_r²SCAN_eV": 0.14, "shift_with_the_hole_eV": {"r²SCAN": 0.14, "LAK": 0.13, "HSE06": 0.15}}, {"line": "In 3d of atom 24", "neighbours": "O at 2.08, 2.14, 2.19, 2.19, 2.22 and 2.38 Å; nearest metal Zn at 3.18 Å", "initial-state_shift_in_r²SCAN_eV": -0.26, "shift_with_the_hole_eV": {"r²SCAN": -0.25, "LAK": -0.25, "HSE06": -0.27}}, {"line": "Ga 2p of atom 36", "neighbours": "O at 1.84, 1.86, 1.90, 2.06 and 2.23 Å; nearest metal Ga at 2.86 Å", "initial-state_shift_in_r²SCAN_eV": 0.33, "shift_with_the_hole_eV": {"r²SCAN": 0.33, "LAK": 0.33, "HSE06": 0.35}}, {"line": "Ga 2p of atom 39", "neighbours": "O at 1.87, 1.93, 2.02, 2.03, 2.05 and 2.24 Å; nearest metal In at 2.83 Å", "initial-state_shift_in_r²SCAN_eV": -0.12, "shift_with_the_hole_eV": {"r²SCAN": -0.13, "LAK": -0.12, "HSE06": -0.14}}, {"line": "Zn 2p of atom 56", "neighbours": "O at 1.94, 1.94, 2.00 and 2.00 Å; nearest metal Ga at 3.02 Å", "initial-state_shift_in_r²SCAN_eV": -0.49, "shift_with_the_hole_eV": {"r²SCAN": -0.49, "LAK": -0.46, "HSE06": -0.49}}, {"line": "Zn 2p of atom 62", "neighbours": "O at 1.93, 1.94, 1.95 and 1.99 Å; nearest metal Zn at 2.73 Å", "initial-state_shift_in_r²SCAN_eV": -0.35, "shift_with_the_hole_eV": {"r²SCAN": -0.35, "LAK": -0.37, "HSE06": -0.35}}, {"line": "O 1s of atom 76", "neighbours_(and_how_many_O_each_metal_has)": "In at 2.01 Å (4 O), In at 2.09 Å (5 O), In at 2.12 Å (5 O)", "initial-state_shift_in_r²SCAN_eV": -0.12, "shift_with_the_hole_eV": {"r²SCAN": -0.1, "LAK": -0.08, "HSE06": -0.09}}, {"line": "O 1s of atom 89", "neighbours_(and_how_many_O_each_metal_has)": "Ga at 1.94 Å (5 O), Zn at 2.00 Å (5 O), In at 2.10 Å (5 O)", "initial-state_shift_in_r²SCAN_eV": 0.24, "shift_with_the_hole_eV": {"r²SCAN": 0.23, "LAK": 0.25, "HSE06": 0.21}}, {"line": "O 1s of atom 99", "neighbours_(and_how_many_O_each_metal_has)": "Ga at 1.91 Å (4 O), Ga at 1.94 Å (4 O), Zn at 2.16 Å (4 O), In at 2.31 Å (5 O)", "initial-state_shift_in_r²SCAN_eV": 0.4, "shift_with_the_hole_eV": {"r²SCAN": 0.49, "LAK": 0.49, "HSE06": 0.5}}, {"line": "O 1s of atom 102", "neighbours_(and_how_many_O_each_metal_has)": "In at 2.07 Å (5 O), In at 2.11 Å (5 O), In at 2.18 Å (6 O)", "initial-state_shift_in_r²SCAN_eV": -0.36, "shift_with_the_hole_eV": {"r²SCAN": -0.49, "LAK": -0.49, "HSE06": -0.48}}, {"line": "O 1s of atom 127", "neighbours_(and_how_many_O_each_metal_has)": "Ga at 1.91 Å (5 O), In at 2.06 Å (5 O), In at 2.09 Å (5 O)", "initial-state_shift_in_r²SCAN_eV": -0.04, "shift_with_the_hole_eV": {"r²SCAN": 0.05, "LAK": 0.06, "HSE06": 0.07}}, {"line": "O 1s of atom 139", "neighbours_(and_how_many_O_each_metal_has)": "Zn at 1.94 Å (4 O), In at 2.07 Å (5 O), In at 2.19 Å (6 O), Ga at 2.32 Å (5 O)", "initial-state_shift_in_r²SCAN_eV": -0.28, "shift_with_the_hole_eV": {"r²SCAN": -0.33, "LAK": -0.35, "HSE06": -0.36}}, {"line": "O 1s of atom 141", "neighbours_(and_how_many_O_each_metal_has)": "Zn at 1.99 Å (4 O), Ga at 2.03 Å (5 O), In at 2.13 Å (5 O), In at 2.15 Å (5 O)", "initial-state_shift_in_r²SCAN_eV": 0.39, "shift_with_the_hole_eV": {"r²SCAN": 0.43, "LAK": 0.41, "HSE06": 0.42}}, {"line": "O 1s of atom 144", "neighbours_(and_how_many_O_each_metal_has)": "Zn at 1.97 Å (4 O), In at 2.13 Å (5 O), In at 2.19 Å (5 O), In at 2.22 Å (5 O)", "initial-state_shift_in_r²SCAN_eV": 0.51, "shift_with_the_hole_eV": {"r²SCAN": 0.46, "LAK": 0.46, "HSE06": 0.47}}], "initial-state_shifts_of_all_its_atoms_in_r²SCAN_eV": {"In": {"atoms": 36, "standard_deviation": 0.23, "least": -0.43, "most": 0.56, "mean_by_neighbours,_where_three_or_more_have_them": {"the 24 with 5 O": 0.01, "the 11 with 6 O": -0.06}}, "Ga": {"atoms": 18, "standard_deviation": 0.21, "least": -0.43, "most": 0.34, "mean_by_neighbours,_where_three_or_more_have_them": {"the 11 with 4 O": -0.02, "the 6 with 5 O": 0.06}}, "Zn": {"atoms": 18, "standard_deviation": 0.29, "least": -0.49, "most": 0.47, "mean_by_neighbours,_where_three_or_more_have_them": {"the 13 with 4 O": -0.01, "the 4 with 5 O": -0.08}}, "O": {"atoms": 99, "standard_deviation": 0.31, "least": -0.61, "most": 1.03, "mean_by_neighbours,_where_three_or_more_have_them": {"the 16 with In2Ga": -0.15, "the 3 with In2Ga2": 0.21, "the 16 with In2GaZn": 0.16, "the 6 with In2Zn": -0.25, "the 7 with In2Zn2": 0.04, "the 7 with In3": -0.27, "the 6 with In3Ga": 0.22, "the 6 with In3Zn": 0.27, "the 3 with In4": 0.06, "the 4 with InGa2": 0.09, "the 15 with InGaZn": -0.14, "the 4 with InGaZn2": 0.15}}}, "mean_binding_energy_of_O_1s_less_a_metal_line's,_less_the_same_in_its_crystalline_oxide_eV": {"In 3d, against In₂O₃": {"r²SCAN": -0.01, "LAK": 0.0, "HSE06": -0.03}, "Ga 2p, against β-Ga₂O₃": {"r²SCAN": -0.31, "LAK": -0.33, "HSE06": -0.3}, "Zn 2p, against ZnO": {"r²SCAN": -0.48, "LAK": -0.42, "HSE06": -0.43}}, "mean_seconds_for_one_hole_on_16_vCPUs,_with_the_last_two_starting_from_r²SCAN's_orbitals": {"the start in PBEsol": 242, "r²SCAN": 414, "LAK": 527, "HSE06": 2778}, "run_times": ["r²SCAN ground state, with core levels and field gradients, in VASP (171 atoms): 657 s on 16 vCPUs (AMD EPYC).", "single points with a core hole in r²SCAN, then LAK, then HSE06, in VASP, 14 runs (171 atoms): 3,185 to 5,278 s each on 16 vCPUs (AMD EPYC, Intel Xeon).", "LAK ground state, with core levels and field gradients, in VASP (171 atoms): 1,118 s on 16 vCPUs (AMD EPYC).", "HSE06 ground state, with core levels and field gradients, in VASP (171 atoms): 3,333 s on 16 vCPUs (AMD EPYC)."]}